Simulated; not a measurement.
{"formula": "Na2ReF7", "space_group": "C2/c", "property": "effective masses", "method": {"name": "r²SCAN without spin–orbit coupling or phonons, as the bare bands' conductivity masses, averaged over each edge's carriers at 300 K", "program": "The DFT code and BoltzTraP2 26.3.1"}, "notes": ["A carrier's mass is the harmonic mean over directions.", "The distance to the next band is the least at one k-point, among the states within 0.1 eV of the edge.", "Spin–orbit coupling on its heavy atoms can change the masses markedly.", "The moments are held in their order, which a real crystal may have lost at 300 K. Another order, even of nearly the same energy, can halve or double a heavy mass.", "Values are capped at 50 mₑ. A heavier mass is only rough, and the interpolation's noise can make it far too light.", "Coordinates of k are in the reciprocal axes of the conventional cell.", "The remaining notes are on the crystal's structure and ground state.", "With spin–orbit coupling a gap in r²SCAN is usually too narrow, so it needn't be nearer the real one than the gap without.", "The magnetic orders were compared without spin–orbit coupling, which is strong on Re, and can change which is lowest.", "r²SCAN can choose the wrong magnetic order, or give one to a crystal that really has none."], "caution": "Some of these results are doubtful; see the notes after them.", "structure": {"cell": {"a": 12.469, "b": 6.135, "c": 8.615, "beta": 128.01}, "sites": [["Na", "8f", 0.1927, 0.0806, 0.2887], ["Re", "4e", 0, 0.6261, 0.25], ["F", "4e", 0, 0.9428, 0.25], ["F", "8f", 0.0872, 0.3272, 0.027], ["F", "8f", 0.1192, 0.3723, 0.3766], ["F", "8f", 0.1627, 0.2995, 0.7774]], "relaxed_in": "r²SCAN", "starting_structure": "a calculated one from the Alexandria database"}, "values": {"electron_mass_mₑ": "over 50", "electron_masses_by_direction_mₑ": {"along b": 34, "at 16° from c": "over 50", "at 16° from the normal to the bc plane": "over 50"}, "electron_density_of_states_mass_mₑ": 30, "effective_density_of_conduction_states_at_300_K_per_cm3": 4.2e+21, "conduction_bottom_at": "zone-boundary point k = (0.5, 0.5, 0)", "distance_to_the_next_conduction_band_of_its_spin_eV": 0.02, "hole_mass_mₑ": 37, "hole_masses_by_direction_mₑ": {"along b": 14, "at 7° from the normal to the bc plane": "over 50", "at 7° from c": "over 50"}, "hole_density_of_states_mass_mₑ": 23, "effective_density_of_valence_states_at_300_K_per_cm3": 2.7e+21, "valence_top_at": "zone-boundary point k = (0, 0, 0.5)", "distance_to_the_next_valence_band_of_its_spin_eV": 0.01}, "ground_state": {"method": "r²SCAN", "program": "dft", "energy_above_hull_meV_per_atom": 2, "magnetic_order": "antiferromagnetic"}, "notes_on_the_results": {"notes": ["Electrons, whose edge lies at the zone-boundary point k = (0.5, 0.5, 0): 33.5 mₑ along b, 300 at 16° from c and 610 at 16° from the normal to the bc plane, with a harmonic mean of 86. Their density-of-states mass, with all bands and valleys, is 30.4 mₑ. At the edge's own wavevector, the next band of its spin lies 0.05 eV higher. Among the states within 0.1 eV of the edge, that vertical distance falls to about 0.02 eV.", "Holes, whose edge lies at the zone-boundary point k = (0, 0, 0.5): 14.1 mₑ along b, 120 at 7° from the normal to the bc plane and 460 at 7° from c, with a harmonic mean of 36.8. Their density-of-states mass, with all bands and valleys, is 22.5 mₑ. At the edge's own wavevector, the next band of its spin lies 0.06 eV lower. Among the states within 0.1 eV of the edge, that vertical distance falls to about 0.01 eV.", "The remaining notes are on the crystal's structure and ground state.", "Without a U, the gap in r²SCAN of a compound with moments on an open d shell can be several times too narrow."], "on_the_method": {"known_error": "We have no test on magnets or on bands as narrow as its electrons' and holes', whose masses depend strongly on the functional, and whose real carriers often hop as small polarons."}}, "run_times": {"this_property": ["r²SCAN single point with band energies, 4 runs (20 atoms, 144 k-points, spin-polarised): from 21 s (bands at 40 k-points) to 1.8 min (bands at 320 k-points) on 16 vCPUs (AMD EPYC), summing to 4.0 min.", "BoltzTraP2, band interpolation and Boltzmann transport (20 atoms, 10 bands, 69 irreducible k-points): 6 s on 4 vCPUs (AMD EPYC).", "Together these used 65 vCPU-minutes."]}}